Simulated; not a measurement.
{"formula": "Mg4In3Ga3", "space_group": "I-43d", "property": "relaxed structure and formation energy", "method": {"name": "r²SCAN", "program": "dft", "known_error": "On alloys and other crystals with few anions or none in our tests, it missed measured formation enthalpies by 0.05 eV per atom and volumes by 1.5% on average. Its competing phases and elements may have used any of our builds. Put on one zero, their energies agreed within 0.13 meV per atom in nine of ten, but about one magnetic run in fifty ended in another state."}, "notes": ["A learned potential took the relaxation's first steps, and DFT finished it. No distortion of lower symmetry was looked for, except any that an order of spins or orbitals brings, so the crystal may be unstable against one.", "The hull is built from a list of measured and predicted phases of these elements, in the same method. Most of those were relaxed by a learned potential and then loosely by DFT, which in a few left the potential's cell as it was.", "The states at the Fermi level are averaged over about 0.1 eV.", "The formation energy is relative to hcp Mg, tetragonal In and α-Ga.", "Our list of phases has no other structure of this formula, so none was compared."], "values": {"formation_energy_eV_per_atom": -0.045, "energy_above_hull_meV_per_atom": 104, "cohesive_energy_eV_per_atom": 2.3, "band_gap_eV": 0.0, "states_at_fermi_level_per_eV_per_atom": 0.31, "unenhanced_sommerfeld_coefficient_mJ_per_K2_per_mol_of_atoms": 0.73, "density_g_per_cm3": 4.94, "volume_Å3_per_atom": 21.87, "magnetic_order": "none", "dimensions_of_bonding": 3, "is_polar": false, "nearest_neighbours_Å": {"Mg–Ga": 2.79, "In–Ga": 2.93}, "neighbours": {"Mg": "3 Ga at 2.79 Å, 6 In (3 at 3.10 and 3 at 3.54 Å) and 3 Mg at 3.43 Å", "In": "4 Ga at 2.93 Å and 8 Mg (4 at 3.10 and 4 at 3.54 Å)", "Ga": "4 Mg at 2.79 Å and 4 In at 2.93 Å"}, "lowest_mixture_of_other_formulas": [{"formula": "MgInGa", "space_group": "F-43m", "share_of_atoms": 0.6, "formation_energy_eV_per_atom": -0.144, "structure_is_from": "Alexandria"}, {"formula": "MgGa", "space_group": "Cmcm", "share_of_atoms": 0.2, "formation_energy_eV_per_atom": -0.173, "structure_is_by_analogy": true}, {"formula": "MgIn", "space_group": "P4/mmm", "share_of_atoms": 0.2, "formation_energy_eV_per_atom": -0.136, "structure_is_from": "the Materials Project"}], "energy_above_that_mixture_meV_per_atom": 104}, "structure": {"cell": {"a": 9.563}, "sites": [["Mg", "16c", 0.1047, 0.1047, 0.1047], ["In", "12a", 0.375, 0, 0.25], ["Ga", "12b", 0.875, 0, 0.25]], "relaxed_in": "r²SCAN", "before_relaxation": {"source": "a calculated one from the Alexandria database", "space_group": "I-43d", "cell": {"a": 9.679}, "sites": [["Mg", "16c", 0.1042, 0.1042, 0.1042], ["In", "12a", 0.375, 0, 0.25], ["Ga", "12b", 0.875, 0, 0.25]]}}, "notes_on_the_results": {"notes": ["No moments survive from a start with parallel spins."]}, "run_times": {"relaxation_and_ground_state": ["The learned potential PET-MAD, first guess at the structure, which DFT may not use (20 atoms): 12 s on 4 vCPUs (AMD EPYC).", "r²SCAN single point, 3 runs (20 atoms): from 17 s (5×5×5 k-mesh, light settings) to 47 s (6×6×6 k-mesh) on 4 vCPUs (Intel Xeon), summing to 97 s.", "r²SCAN single point (20 atoms, 5×5×5 k-mesh, spin-polarised, light settings): 13 s on 16 vCPUs (Intel Xeon).", "r²SCAN relaxation (20 atoms, 5×5×5 k-mesh, 5 steps): 8 s on 16 vCPUs (AMD EPYC).", "r²SCAN single point with band energies, 2 runs (20 atoms, 5×5×5 k-mesh, bands at 29 k-points): 23 to 35 s each on 16 vCPUs (Intel Xeon).", "Together these used 28 vCPU-minutes."]}}